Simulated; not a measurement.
{"formula": "LaYRh2", "space_group": "Amm2", "property": "electric field gradients and quadrupole couplings", "method": {"name": "r²SCAN", "program": "dft", "known_error": "In our tests on 74 crystals, 83 quadrupole couplings of various elements lay typically 10% from the measured ones, and within 25% four times in five, though small ones can be far off."}, "notes": ["The gradients are for atoms at rest. Vzz is the tensor's principal value of largest size. A coupling is the size of eQVzz/h, for the isotope's tabulated quadrupole moment Q (Stone, IAEA, INDC(NDS)-0833, 2021). A site's number counts its element's sites in the structure's order."], "caution": "Some of these results are doubtful; see the notes after them.", "values": {"sites": {"La": {"Vzz_1e21_V_per_m2": 3.02, "asymmetry": 0.4, "Vzz_axis": "along a", "isotope": "139La", "quadrupole_coupling_size_MHz": 15.1, "highest_NQR_line_MHz": 3.18}, "Y": {"Vzz_1e21_V_per_m2": -3.23, "asymmetry": 0.12}, "Rh1": {"Vzz_1e21_V_per_m2": 4.87, "asymmetry": 0.8}, "Rh2": {"Vzz_1e21_V_per_m2": 6.57, "asymmetry": 0.74}}}, "structure": {"cell": {"a": 4.176, "b": 3.902, "c": 10.94}, "sites": [["La", "2a", 0, 0, 0], ["Y", "2b", 0.5, 0, 0.2816], ["Rh", "2a", 0, 0, 0.7328], ["Rh", "2b", 0.5, 0, 0.5602]], "relaxed_in": "r²SCAN", "starting_structure": "a calculated one from the Alexandria database"}, "ground_state": {"method": "r²SCAN", "program": "dft", "energy_above_hull_meV_per_atom": 67, "magnetic_order": "none"}, "notes_on_the_results": {"notes": ["At Y, Rh1 and Rh2, a coarser mesh of k-points may change the gradient by up to a quarter, or by 0.04 × 10²¹ V/m² where it is small."]}, "run_times": {"this_property": ["r²SCAN single point with electric field gradients, 2 runs (4 atoms): 21 s (4,200 k-points) and 41 s (11,172 k-points) on 16 vCPUs (AMD EPYC)."]}}